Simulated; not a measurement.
{"formula": "Ag3(SeO4)F", "space_group": "P-43m", "property": "band gap under pressure", "method": {"name": "r²SCAN, from cells of slightly less and more volume with the shape and atoms relaxed, at 0 K", "program": "dft", "known_error": "In our tests of r²SCAN on nine mostly stiff crystals without moments, the gap's dE/d ln V was on average 1.0 eV from the measured one and its dE/dP 7 meV per GPa, though a soft crystal's error per GPa can be many times that."}, "notes": ["The remaining notes are on the crystal's structure and ground state.", "r²SCAN puts Cu's and Ag's filled d levels too high, so such a compound's gap is typically 0.8 to 1.5 eV too narrow, and can close."], "structure": {"cell": {"a": 5.101}, "sites": [["Ag", "3c", 0, 0.5, 0.5], ["Se", "1a", 0, 0, 0], ["O", "4e", 0.1874, 0.1874, 0.1874], ["F", "1b", 0.5, 0.5, 0.5]], "relaxed_in": "r²SCAN", "starting_structure": "a calculated one, made by putting other elements into a structure from the Materials Project or the Crystallography Open Database and relaxing it with the learned potential PET-OMat"}, "values": {"gap_slope_with_pressure_meV_per_GPa": -26.8, "gap_slope_with_log_volume_eV": 1.92, "least_direct_gap_slope_with_log_volume_eV": 1.22, "hydrostatic_bulk_modulus_GPa": 71.5}, "ground_state": {"method": "r²SCAN", "program": "dft", "energy_above_hull_meV_per_atom": 18, "band_gap_eV": 0.67, "magnetic_order": "none"}, "notes_on_the_results": {"notes": ["With 2% less and more volume (steps of 0.02 in ln V), and the shape and atoms relaxed, the pressure changes by +1.51 and −1.35 GPa, which is a bulk modulus of 71.5 GPa.", "The r²SCAN gap changes by −38 meV when squeezed and by +39 meV when stretched, so dE/d ln V is 1.92 eV and dE/dP is −26.8 meV per GPa.", "The least direct gap changes by −23 meV when squeezed and by +25 meV when stretched, so its dE/d ln V is 1.22 eV and its dE/dP is −17.0 meV per GPa."]}, "run_times": {"this_property": ["r²SCAN relaxation in a fixed cell, 3 runs (9 atoms, 250 k-points): from 11 s (1 step) to 21 s (3 steps) on 4 vCPUs (AMD EPYC), summing to 52 s.", "r²SCAN single point with band energies, 3 runs (9 atoms, 250 k-points, bands at 15 k-points): 7 to 13 s each on 4 vCPUs, summing to 33 s.", "Together these used 5.7 vCPU-minutes."]}}